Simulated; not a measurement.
{"formula": "BaAgSb", "space_group": "P6_3/mmc", "property": "point defect", "of": {"defect": "Mn on Ag's site"}, "method": {"name": "HSE06 supercell at one k-point, with the atoms held where r²SCAN+rVV10 left them after a search in PBEsol, and corrected for its size", "program": "VASP 6.6.1, with our DFT code for the band gap and the permittivities, our DFT code for the step to the valence-band top, and pydefect 0.10.1 for the correction", "known_error": "Twelve levels of V to Ni in five semiconductors, none an oxide or halide, lay 0.2 eV too near the valence band on average and up to 0.75. Any check of this hybrid's levels against measurement, here or in the notes, used r²SCAN's step from the supercell's highest filled level to the valence-band top. None was repeated with the hybrid's own step, which is used here. That step is calculated in our DFT code, and is taken to be the same in VASP."}, "notes": ["Charges from +4 to −2 were calculated, in a supercell of 48 atoms whose images lie 9.7 Å apart. There, at one mean-value k-point, away from Γ, VASP relaxed 41 defect structures with PBEsol, and then, with r²SCAN+rVV10, the best at each charge that the defect held. A relaxation stops, often at its first step in the second functional, once it is predicted to gain under 4 meV more in the first or 8 meV in the second, and that gain is counted. One that runs out of steps may have up to 50 meV left. The size correction (after Kumagai and Oba) uses a static permittivity of 19 to 20 by axis.", "Where Mn has a partly filled d or f shell, its levels are less sure, since its structures and spins come from semilocal functionals, and a hybrid too can misplace such a shell.", "Only the nearest neighbours are listed, so longer bonds may be left out.", "The remaining notes are on the crystal's structure and ground state.", "With spin–orbit coupling a gap in r²SCAN+rVV10 is usually too narrow, so it needn't be nearer the real one than the gap without."], "caution": "The crystal's structure or ground state is in some doubt; see the notes after the results.", "values": {"host_band_gap_eV": 0.51, "stable_charges": [1, 0], "transition_levels": [{"charges": "+1/0", "above_valence_band_eV": 0.37, "below_conduction_band_eV": 0.13}]}, "structure": {"cell": {"a": 4.843, "c": 9.202}, "sites": [["Ba", "2a", 0, 0, 0], ["Ag", "2c", "1/3", "2/3", 0.25], ["Sb", "2d", "1/3", "2/3", 0.75]], "relaxed_in": "r²SCAN+rVV10", "starting_structure": "a calculated one from the Materials Project"}, "ground_state": {"method": "r²SCAN+rVV10", "program": "our DFT code", "energy_above_hull_meV_per_atom": 0, "magnetic_order": "none"}, "notes_on_the_results": {"notes": ["VASP then ran HSE06 on five of the defect's structures and on the perfect cell, with the atoms held. Those are the states that were stable in r²SCAN or might become so, with any other spin that lay lowest in PBEsol but that neither of the two could hold, and the hybrid hasn't tested any other charge. The valence-band top is the perfect cell's highest level, moved by HSE06's own step from its k-point to the true top, and the gap of 0.5 eV is HSE06's by our DFT code. These values leave out spin–orbit coupling, which narrows the ground state's gap by 0.16 eV. The step from the perfect cell's highest filled level to the valence-band top is 0.86 eV, by two HSE06 runs in our DFT code on r²SCAN+rVV10's structures: the perfect supercell at its one k-point, and the crystal's own cell on a k-mesh. Having only one k-point shifts that level, usually downwards through the exact exchange, and counting the step from it cancels that error.", "As the Fermi level rises through the gap, the defect's charge goes from +1 to 0. (+1/0) lies 0.37 eV above the valence-band top and 0.13 eV below the conduction-band bottom. No negative state was found to be stable in the gap (though the crossing (0/−1) lies only 0.29 eV inside the conduction band).", "Counting from the valence-band top, the study from r²SCAN+rVV10's energies, in the same gap, has (+1/0) at 0.20 eV.", "At a charge of +1, with five unpaired electrons and 97% of the atoms' spin on one Mn, it has 3 Sb at 2.74 Å, where Ag had 3 Sb at 2.80 Å. At a charge of 0, with four unpaired electrons and 95% of the atoms' spin on one Mn, it has 3 Sb at 2.71 Å, where Ag had 3 Sb at 2.80 Å.", "In HSE06 some of the charge is in a band at a charge of +2, so that state is left out.", "The remaining notes are on the crystal's structure and ground state.", "In r²SCAN+rVV10, a gap as narrow as this crystal's is often half the real one, or less."]}, "run_times": {"this_property": ["Our DFT code, r²SCAN single point, 2 runs (6 atoms): 6 s (75 k-points) and 8 s (256 k-points) on 4 vCPUs (AMD EPYC).", "Our DFT code, r²SCAN single point with band energies, 4 runs (6 atoms): from 5 s (144 k-points, bands at 4 k-points) to 11 s (196 k-points, bands at 84 k-points) on 4 vCPUs (AMD EPYC), summing to 30 s.", "Our DFT code, HSE06 single point (6 atoms, 108 k-points): 20 s on 16 vCPUs (AMD EPYC).", "Our DFT code, r²SCAN DFPT Γ-point phonons, permittivity and Born charges with their ground state (6 atoms, 196 k-points, 726-point k-mesh for the density and further k-points of its own for the field's response): 65 s on 16 vCPUs (AMD EPYC).", "pydefect, finite-size charge corrections, 46 runs: 2 to 4 s each on 4 vCPUs, summing to 1.8 min.", "Our DFT code, HSE06 single point of the perfect supercell for the step to the valence-band top (48 atoms, 1 k-point): 52 s on 16 vCPUs (Intel Xeon).", "Our DFT code, HSE06 single point with band edges for the step to the valence-band top (6 atoms, 108 k-points): 65 s on 16 vCPUs (Intel Xeon).", "Its runs, timed or not, include those on the perfect crystal, and the semilocal search for the defect's structures."]}}